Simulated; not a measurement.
{"film": "MoSi2", "face": "tetragonal MoSi₂(112)", "precursor": "Mo(PF3)6", "co_reactants": ["SiH4", "H2"], "about": "A calculated cycle of thermal atomic layer deposition (ALD), in growth on one face of the film itself, so it says nothing of nucleation on another material. Its values are calculated, and use a measurement only where they say so. The precursor and the process may never have been tried, and volatility wasn't calculated. * marks an adsorbed species, (g) a gas and (s) a solid. Formulas show which atoms are joined, and no multiple bonds.", "caveat": "In rev-vdW-DF2's tests of this slab with Cl, CO and an adatom, a finer k-mesh than the energies' moved an energy of adsorption by up to 0.02 eV (1.8%), a wider cell (where the site was the same) by 0.03 eV (2.3%), and more held layers by 0.09 eV (7.4%), where the percentages are of those energies' mean size. Its outer atoms shift off their symmetric places, in patterns that lie within 0.02 eV a cell of one another. The film is taken to be this form of the crystal, though it may grow in another, or be amorphous.", "series": ["Thermal ALD on tetragonal MoSi₂(112) with SiH4 and then H2, in which the metal's precursor changes", "Thermal ALD on tetragonal MoSi₂(112) from Mo(PF3)6, in which the co-reactant changes", "Thermal ALD from Mo(PF3)6 and SiH4 and then H2, in which the film or its face changes"], "conditions": "Mo(PF3)6 at 10 Pa for 2 s, then SiH4 at 100 Pa for 10 s, then H2 at 100 Pa for 10 s, each followed by 5 s in vacuum.", "method": {"slab": "The slab was cut from the crystal at rev-vdW-DF2's lattice (a = 3.215, c = 7.867 Å), and is 8.3 Å thick, with its lowest 57% of atoms held and Si outermost. In rev-vdW-DF2 it had the lowest surface energy of 19 endings of 9 low-index faces that aren't polar, each in its smallest cell, at chemical potentials midway between those of the film's equilibria with its two neighbouring solids.", "dft": "Plane-wave PAW DFT in our DFT code. Each adsorbed fragment and each step was calculated alone on a slab about 11 to 14 Å wide. Learned potentials proposed poses and paths, and rev-vdW-DF2 gave the structures and the adsorbates' harmonic vibrations. r²SCAN+rVV10, optB88-vdW and RPBE are single points on those. optB88-vdW is close kin to rev-vdW-DF2, so their agreement shows little. RPBE has no dispersion, and can leave a molecule unbound on those structures, which acts as a false barrier to its landing, so its kinetics means little for bulky precursors.", "network": "The steps were listed by rule: the loss of each ligand, the scissions of small fragments, chosen transfers of H and of ligands, and the ways to volatile products. A step outside that list may be faster. A metal complex or silane that any of our cycles doses is taken only in the pose in which it lands, even where a step makes it on the face. Some have a form that is lower by 0.2 to about 2 eV, so such a step can be far too slow.", "rates": "Harmonic transition-state theory, on the adsorbates' own modes less a saddle's lowest, with those under 50 cm⁻¹ raised to that, and ideal gases with their full entropy. There's no tunnelling, and equivalent paths count once. Diffusion and a molecule's landing in its adsorbed state are assumed to have no barrier. An atom joins or leaves a solid, with no barrier, as a bare adatom. On a flat face a lone one usually lies well above the solid, so the last ligand may leave more easily at a real step or island. A metal atom can also do so with one of the face's O, as at a kink, and in a further run with one halogen. Either can give etching, which may or may not be real. Where DFT's layers of a compound film's own elements, or of Al or Zn, gather into islands, atoms also pass straight between those and the solids, which can speed etching as well as growth, though a step's values are a lone adatom's. Other atoms first have to leave theirs.", "simulation": "Our own mean-field rate equations, with 15 sites a nm² and nothing fitted to measurements, ran from the clean face for up to 100 cycles. Residues can go on building up for thousands, so even a growth that isn't marked as still changing may later fall, or stop. By-products never return, one with a metal, Si or B but no C or H leaves no faster than its vapour pressure in that functional allows (where it isn't also a reactant, and the calculated solids and 100 Pa of O2 can make it up; RPBE's is often many powers of ten above the others', and can give false etching), and the face keeps its structure. In a cycle, residues stay on top and block the face, and a solid that their chemical potentials favour is only noted. The precursor was also run by itself, on the steps that all its cycles on this face share, and once more with its metal's carbides, nitrides, oxides and phosphides free to grow and one atomic layer of the film within reach. Any carbon of its own can also become graphite, with no barrier, in a third such run, and in no other. In those three its own O, and its N except on a nitride, are crowded as its other fragments are. No other solid has a surface of its own, so the model can miss the growth of an oxide that ends a real window. The cycles ended sooner only where they repeated exactly, or were very slow to integrate. Any others are marked as still changing if their deposit varied by over 5% plus 0.005 atoms a nm² in the last 30, unless they swing. A swing's mean can depend on the time steps. The metal and each calculated compound of the film's two elements can grow, with no barrier to nucleation or to mixing, though a bare metal atom reaches a compound only through its pure solid, and one atomic layer of the earlier film can react in each cycle, or in the whole of a reactant's run by itself. Many windows rest on that depth. Si or B that nothing takes up stays adsorbed, so its dose limits itself by assumption. Bare foreign adatoms that are under 1e-20 a site name no solid, unless the face also holds islands of them, or bare carbon chains.", "crowding": "A fragment's binding weakens as in DFT's layers of it, or of one with the same two or more atoms other than H, and steeply beyond the densest, which a small cell can make too sharp for a large ligand. Any other, and NH3, is raised by the layer's spreading pressure times its van der Waals footprint, and if it's volatile by at most its binding. Any attraction in DFT's layers is left out, unless single atoms gather into islands. A gas with a calculated vapour pressure counts as volatile above 1e-4 Pa, a sharp switch that can itself start or stop the growth. Only this cycle's own layers lend their curves, so another cycle on this face may crowd the same fragment differently. A molecule that may lie on top of the layer takes almost no room, so one that evaporates slowly can pile up past a layer. A metal complex's saddle is raised as its reactants are, and any other by the mean of its two sides. There are no hydrogen bonds between unlike species, so NH3 and H2O are hindered too much. In 5678 of our rev-vdW-DF2 calculations of a fragment or a saddle in a layer of another, made after this rule was chosen, the mean rise was 0.52 eV, and 0.80 eV by this rule, whose mean error was 0.50 eV (77% of the rises' mean size). 40% of those layers were of O, CO, Cl or F, and 75% on pure metals. A full layer can jam, since a step's products need their whole size in it, which can give a false lack of growth. Growth can be very sensitive to those sizes: making one residue 7% smaller cut one cycle's a hundredfold, and giving fragments that differ only in H their own sizes, in place of one, moved some onsets by over 200 K, in several functionals alike. The model also assumes that H crowds only H, that bare metal atoms crowd only each other, that a co-reactant's own O, N, halogen, Si, B, Al or Zn species crowd only each other (but for O beside a halide or oxide precursor), and that all the rest crowd each other. In DFT's layers those groups do crowd each other. The assumption stands in for a real layer's defects and for reactions on top of it, so the groups' amounts can add up to more than a real face holds. One further run has a single group."}, "checks_against_measurements": ["This model missed our pass mark against published processes (70% of each outcome right, and temperatures within 50 K, better than guessing their median and 75% in order). So did an earlier version, whose cases guided its changes. It ran at its own doses, on flat faces, and is fitted to no case, but wasn't built blind to any. Growth counted, self-limited or not, at any temperature that the paper tried, unless one foreign solid stayed favoured. The figures are rev-vdW-DF2's. Its new cases are too few for a pass. Of 6 processes that grew the metal, it grew it in 3, but all of those are just old cases with one more dose. In 6 that grew an oxide or a nitride, it grew no metal, but nothing else either. For 7 precursors, its temperatures of decomposition were a mean 219 K from the published ones (42% of the absolute temperature; +162 K with its sign), or 120 K (23%; +40 K) if their carbon can become graphite, against 85 K for guessing their median. Many of the published ones are only upper bounds, and one is disputed. On the old cases, which are no test of the changes, it grew the metal in 19 of the 24 that did (RPBE in 4, and rev-vdW-DF2 in 2 if every adsorbate crowds every other), and wrongly in 3 of the 11 that didn't. It was off by 78 K (16%; +58 K) in 18 lowest reported temperatures of growth, against 47 K for guessing, and by 267 K (50%; +255 K) in 8 of decomposition, or 126 K (24%; +37 K) with graphite, against 86 K. Temperatures outside 50 to 650 °C count as those ends, and without graphite 9 of the 15 precursors didn't decompose below 650 °C. Most of the processes that grew the metal burn the ligands of Ru, Rh or Ir, and none confirms the model's growth from a chloride, or of a silicide or an aluminide.", "Against the tabulated enthalpies of 26 whole reactions of 12 precursors (halides, carbonyls and RuO₄), for each molecule of precursor, the mean absolute error was 1.57 eV (47% of the mean size) in rev-vdW-DF2, 1.59 (47%) in r²SCAN+rVV10, 1.94 (57%) in optB88-vdW and 1.76 (52%) in RPBE. Every one was too far uphill in every method, so the methods' spread doesn't show this error. VASP repeated three of them in all but RPBE, and was a further 0.05 to 0.36 eV uphill (2% to 13% of the error). In rev-vdW-DF2, 93 differences between them of over 0.3 eV (5.1 on average) were 15% off, and 95% had the right sign. So rev-vdW-DF2 missed our pass mark (0.5 eV and 15%). For 3 that burn two precursors' ligands, the mean absolute error was 5.53 eV (8.9% of the mean size) in rev-vdW-DF2, 4.46 (7.1%) in r²SCAN+rVV10, 5.67 (9.1%) in optB88-vdW and 4.88 (7.8%) in RPBE. So rev-vdW-DF2 missed our pass mark (the same).", "Against 15 barriers of small molecules on Ru, Rh, Ir and NiAl, derived from measurements (three are those of functionals that match molecular beams, one of them RPBE), the mean absolute error was 0.41 eV (46% of the mean size) in rev-vdW-DF2, 0.50 (55%) in r²SCAN+rVV10, 0.35 (39%) in optB88-vdW and 0.16 (18%) in RPBE. On average rev-vdW-DF2 put the 7 from the gas 0.56 eV (77%) too low, the 5 splittings on the surface 0.29 eV (31%) too low and the 3 recombinations 0.28 eV (22%) too high. In rev-vdW-DF2, 29 differences between them of over 0.2 eV (0.87 on average) were 58% off, and 86% had the right sign. So rev-vdW-DF2 missed our pass mark (0.2 eV and 25%, with differences under 50% off and 85% right in sign). RPBE met it. Trends between faces are barely tested. No measured case had a halogen, a precursor or a large ligand, or was on Mo or a silicide.", "Against 9 binding energies of H, O and small molecules on Ru, Rh and Ir, derived from measurements, the mean absolute error was 0.33 eV (29% of the mean size) in rev-vdW-DF2, 0.49 (43%) in r²SCAN+rVV10, 0.33 (29%) in optB88-vdW and 0.29 (25%) in RPBE. In rev-vdW-DF2, all of them were too strong. RPBE's error is mostly that of NH₃ and two alkanes, which it binds too weakly or not at all. In rev-vdW-DF2, 7 differences between them of over 0.2 eV (0.61 on average) were 25% off, and 100% had the right sign. So rev-vdW-DF2 missed our pass mark (0.2 eV and 25%, with differences under 50% off and 85% right in sign). Trends between faces are barely tested. No measured case had a halogen, a precursor or a large ligand, or was on Mo or a compound."], "this_network": {"fragments": 34, "steps": {"with a saddle": 33, "with no saddle on their lowest proposed path": 1, "with an estimated top": 1, "dropped, since a fragment of theirs falls apart by itself": 1}, "layers": 9}, "how_steps_are_given": "Each functional's list is the reaction energy and the barrier (electronic, in eV), and log10 of the rate constant per second at 200, 300 and 400 °C. All are for the bare face, and count from reactants that lie apart, so crowding changes them. A rate is the constant times each reactant's coverage, and a landing's is for one site at its dose's pressure. The bonds and the prefactor are rev-vdW-DF2's, and the prefactor goes with the electronic barrier at 300 °C. The lists of fastest steps rank only scissions, chosen transfers and desorption, and not additions or most other reverse steps, which may be faster.", "cycle": {"simulation": "rev-vdW-DF2's at 400 °C", "outcome": "no growth of MoSi2", "route": "A closed route for one unit of film, which doesn't run at any useful rate. It's pieced together from the commonest steps in any of that simulation's cycles, with a preference for taking up a co-reactant and for ordinary by-products. On balance this route takes up no H2.", "net": {"reaction": "Mo(PF3)6(g) + 2 SiH4(g) → MoSi2(s) + 6 PF3(g) + 4 H2(g)", "electronic energy, and free energy at 200, 300 and 400 °C with each gas at 1 bar, in eV": {"rev-vdW-DF2": [1.24, -4.2, -5.22, -6.23], "r²SCAN+rVV10": [2.53, -2.91, -3.93, -4.95], "optB88-vdW": [1.78, -3.66, -4.68, -5.7], "RPBE": [0.45, -4.99, -6.01, -7.03]}, "agreement": "The functionals agree on the sign at 300 °C, where they differ by up to 2.08 eV, or 42% of its mean size.", "by_other_methods": {"about": "Enthalpy at 298 K, partly from measurement. The gases and the solid's free atoms are in each method, in Gaussians, with rev-vdW-DF2's vibrations. The atoms condense by their elements' measured enthalpies of sublimation (CRC Handbook, 2000), and a compound forms from its elements in rev-vdW-DF2. It has no spin–orbit coupling, whose lowering of a heavy atom would put deposition further downhill. No rate or simulation uses it. Against the tabulated enthalpies of 12 reductions of gaseous halides and oxides by H₂, the mean absolute error was 0.46 eV (20% of the mean size) in ωB97M-V, 0.55 (23%) in ωB97M(2) and 0.35 (15%) in CCSD(T). So ωB97M-V missed our pass mark (0.5 eV and 15%). On the 26 reactions by which the slabs' methods were checked, the mean absolute error was 0.72 eV (21% of the mean size) in ωB97M-V, 0.85 (25%) in ωB97M(2) and 0.32 (9.4%) in CCSD(T). On the 3 that burn ligands, the mean absolute error was 1.68 eV (2.7% of the mean size) in ωB97M-V, 1.68 (2.7%) in ωB97M(2) and 0.32 (2.1%) in CCSD(T) (on the 1 that gave a value). No scored case had Rh or Ir.", "enthalpy_at_25_°C_eV": {"ωB97M-V": 0.51, "ωB97M(2)": 1.22}}}, "doses": [{"dose": "Mo(PF3)6", "sum": "Mo(PF3)6(g) + 2 Si* → MoSi2(s) + 6 PF3(g)", "steps": [{"step": "Mo(PF3)6(g) → Mo(PF3)6*", "rev-vdW-DF2": [-0.51, 0.0, 3.5, 2.9, 2.4], "r²SCAN+rVV10": [-0.64, 0.0, 3.5, 3.5, 3.4], "optB88-vdW": [-0.73, 0.0, 3.5, 3.5, 3.4], "RPBE": [0.34, 0.34, -5.5, -4.6, -3.9]}, {"step": "Mo(PF3)6* → Mo(PF3)5* + PF3*", "rev-vdW-DF2": [-0.23, 1.35, -1.1, 1.4, 3.1], "r²SCAN+rVV10": [-0.14, 1.48, -2.5, 0.2, 2.1], "optB88-vdW": [-0.24, 1.25, 0.0, 2.2, 3.9], "RPBE": [0.88, 1.63, -4.1, -1.1, 1.0], "bonds_at_the_saddle": "Mo–P 3.65 Å", "log10_prefactor": 13.2}, {"step": "Mo(PF3)5* → Mo(PF3)4* + PF3*", "rev-vdW-DF2": [-0.02, 1.31, 0.4, 2.8, 4.5], "r²SCAN+rVV10": [-0.2, 1.44, -1.0, 1.7, 3.5], "optB88-vdW": [0.2, 1.29, 0.6, 3.0, 4.7], "RPBE": [0.41, 1.07, 3.0, 4.9, 6.3], "bonds_at_the_saddle": "Mo–P 3.96 Å", "log10_prefactor": 14.3}, {"step": "Mo(PF3)4* → Mo(PF3)3* + PF3*", "rev-vdW-DF2": [-0.57, 0.35, 9.9, 10.5, 11.0], "r²SCAN+rVV10": [-0.57, 0.46, 8.8, 9.6, 10.2], "optB88-vdW": [-0.41, 0.31, 10.3, 10.9, 11.2], "RPBE": [-0.42, 0.23, 11.2, 11.6, 11.9], "bonds_at_the_saddle": "Mo–P 3.11 Å", "log10_prefactor": 13.6}, {"step": "Mo(PF3)3* → Mo(PF3)2* + PF3*", "rev-vdW-DF2": [0.2, 0.89, 4.8, 6.4, 7.5], "r²SCAN+rVV10": [0.29, 1.1, 2.5, 4.5, 6.0], "optB88-vdW": [0.21, 0.82, 5.5, 7.0, 8.1], "RPBE": [0.09, 0.76, 6.1, 7.5, 8.5], "bonds_at_the_saddle": "Mo–P 3.10 Å", "log10_prefactor": 14.2}, {"step": "Mo(PF3)2* → Mo(PF3)* + PF3*", "rev-vdW-DF2": [1.3, 1.4, -0.6, 1.8, 3.6], "r²SCAN+rVV10": [1.39, 1.6, -2.6, 0.3, 2.4], "optB88-vdW": [1.31, 1.37, -0.8, 1.7, 3.5], "RPBE": [1.33, 1.33, -0.9, 1.6, 3.4], "bonds_at_the_saddle": "Mo–P 3.56 Å", "log10_prefactor": 14.2}, {"step": "Mo(PF3)* → Mo* + PF3*", "rev-vdW-DF2": [1.21, 1.36, -0.5, 1.9, 3.6], "r²SCAN+rVV10": [1.28, 1.59, -3.1, -0.1, 2.0], "optB88-vdW": [1.22, 1.29, -0.5, 1.9, 3.5], "RPBE": [1.43, 1.43, -2.8, 0.0, 1.9], "bonds_at_the_saddle": "Mo–P 3.99 Å", "log10_prefactor": 13.8}, {"step": "PF3* → PF3(g)", "times": "6", "rev-vdW-DF2": [0.4, 0.4, 13.0, 13.1, 13.1], "r²SCAN+rVV10": [0.6, 0.6, 11.4, 12.3, 12.9], "optB88-vdW": [0.38, 0.38, 13.0, 13.1, 13.1], "RPBE": [-0.29, 0.0, 13.0, 13.1, 13.1], "log10_prefactor": 16.6}, {"step": "Mo* → Mo(s)", "reaction_energy_eV": {"rev-vdW-DF2": -0.7, "r²SCAN+rVV10": -0.64, "optB88-vdW": -0.71, "RPBE": -0.48}}, {"step": "5/3 Mo(s) + Si* → 1/3 Mo5Si3(s)", "times": "3/5", "reaction_energy_eV": {"rev-vdW-DF2": -1.03, "r²SCAN+rVV10": -1.2, "optB88-vdW": -0.97, "RPBE": -1.04}}, {"step": "1/7 Mo5Si3(s) + Si* → 5/7 MoSi2(s)", "times": "7/5", "reaction_energy_eV": {"rev-vdW-DF2": -0.59, "r²SCAN+rVV10": -0.69, "optB88-vdW": -0.53, "RPBE": -0.58}}]}, {"dose": "SiH4", "sum": "2 SiH4(g) → 4 H2(g) + 2 Si*", "steps": [{"step": "SiH4(g) → SiH4*", "times": "2", "rev-vdW-DF2": [-0.23, 0.0, 5.2, 5.1, 5.1], "r²SCAN+rVV10": [-0.22, 0.0, 5.2, 5.1, 5.1], "optB88-vdW": [-0.28, 0.0, 5.2, 5.1, 5.1], "RPBE": [0.1, 0.1, 3.1, 3.6, 3.9]}, {"step": "SiH4* → SiH3* + H*", "times": "2", "rev-vdW-DF2": [-1.08, 0.46, 6.4, 7.2, 7.7], "r²SCAN+rVV10": [-1.25, 0.39, 7.2, 7.8, 8.3], "optB88-vdW": [-1.06, 0.55, 5.5, 6.4, 7.0], "RPBE": [-1.09, 0.6, 5.0, 6.0, 6.7], "bonds_at_the_saddle": "Si–H 1.83 Å", "log10_prefactor": 11.2}, {"step": "SiH3* → SiH2* + H*", "times": "2", "rev-vdW-DF2": [-0.35, 0.28, 8.9, 9.3, 9.6], "r²SCAN+rVV10": [-0.47, 0.24, 9.2, 9.6, 9.9], "optB88-vdW": [-0.28, 0.4, 7.5, 8.2, 8.7], "RPBE": [-0.2, 0.49, 6.6, 7.4, 8.0], "bonds_at_the_saddle": "Si–H 1.99 Å", "log10_prefactor": 11.7}, {"step": "SiH2* → SiH* + H*", "times": "2", "rev-vdW-DF2": [-0.22, 0.57, 6.9, 7.9, 8.6], "r²SCAN+rVV10": [-0.29, 0.65, 6.1, 7.3, 8.1], "optB88-vdW": [-0.13, 0.63, 6.4, 7.4, 8.2], "RPBE": [-0.25, 0.64, 6.2, 7.3, 8.1], "bonds_at_the_saddle": "Si–H 2.00 Å", "log10_prefactor": 13.0}, {"step": "SiH* → Si* + H*", "times": "2", "rev-vdW-DF2": [-0.4, 0.44, 8.8, 9.6, 10.1], "r²SCAN+rVV10": [-0.34, 0.53, 7.9, 8.8, 9.5], "optB88-vdW": [-0.42, 0.46, 8.6, 9.4, 10.0], "RPBE": [-0.44, 0.44, 8.8, 9.6, 10.1], "bonds_at_the_saddle": "Si–H 1.57 Å", "log10_prefactor": 13.4}, {"step": "2 H* → H2*", "times": "4", "rev-vdW-DF2": [0.98, 1.68, -3.9, -0.9, 1.2], "r²SCAN+rVV10": [1.19, 1.86, -5.8, -2.5, -0.1], "optB88-vdW": [1.0, 1.76, -4.7, -1.6, 0.6], "RPBE": [0.97, 1.75, -4.6, -1.5, 0.7], "bonds_at_the_saddle": "H–H 0.95 Å", "log10_prefactor": 13.8}, {"step": "H2* → H2(g)", "times": "4", "rev-vdW-DF2": [0.06, 0.06, 11.5, 11.4, 11.4], "r²SCAN+rVV10": [0.06, 0.06, 11.5, 11.5, 11.4], "optB88-vdW": [0.08, 0.08, 11.3, 11.3, 11.2], "RPBE": [-0.02, 0.0, 12.3, 12.1, 12.0], "log10_prefactor": 12.0}]}]}, "competing_reactions": {"fastest_steps_of_each_reactant_and_ligand": {"Mo(PF3)6*": [{"step": "Mo(PF3)6* → Mo(PF3)6(g)", "rev-vdW-DF2": [0.51, 0.51, 12.9, 13.1, 13.1], "r²SCAN+rVV10": [0.64, 0.64, 11.6, 12.5, 13.1], "optB88-vdW": [0.73, 0.73, 10.6, 11.7, 12.5], "RPBE": [-0.34, 0.0, 13.0, 13.1, 13.1], "log10_prefactor": 17.6}, {"step": "Mo(PF3)6* → Mo(PF3)5* + PF3*", "values": "as above"}], "SiH4*": [{"step": "SiH4* → SiH4(g)", "rev-vdW-DF2": [0.23, 0.23, 11.5, 11.7, 11.8], "r²SCAN+rVV10": [0.22, 0.22, 11.5, 11.8, 11.9], "optB88-vdW": [0.28, 0.28, 11.0, 11.3, 11.5], "RPBE": [-0.1, 0.0, 13.0, 13.1, 13.1], "log10_prefactor": 13.7}, {"step": "SiH4* → SiH3* + H*", "values": "as above"}], "H2*": [{"step": "H2* → H2(g)", "values": "as above"}, {"step": "H2* → 2 H*", "rev-vdW-DF2": [-0.98, 0.7, 3.0, 4.2, 4.9], "r²SCAN+rVV10": [-1.19, 0.66, 3.4, 4.5, 5.2], "optB88-vdW": [-1.0, 0.76, 2.4, 3.6, 4.5], "RPBE": [-0.97, 0.78, 2.2, 3.4, 4.3], "bonds_at_the_saddle": "H–H 0.95 Å", "log10_prefactor": 10.3}], "PF3*": [{"step": "PF3* → PF3(g)", "values": "as above"}, {"step": "PF3* → PF2* + F*", "rev-vdW-DF2": [-1.21, 0.04, 12.2, 12.2, 12.3], "r²SCAN+rVV10": [-1.17, 0.08, 11.7, 11.9, 12.0], "optB88-vdW": [-1.32, 0.05, 12.0, 12.1, 12.2], "RPBE": [-1.53, 0.04, 12.2, 12.2, 12.3], "bonds_at_the_saddle": "P–F 1.75 Å", "log10_prefactor": 12.6}]}, "the_precursor_alone": {"about": "One dose and purge of the precursor on the clean face at 400 °C, in rev-vdW-DF2's simulation.", "gases_given_off_less_taken_up_per_nm2": {}, "left_on_each_nm2": {}}, "by_thermodynamics": {"about": "Each reactant's most favourable overall reaction by itself or with the film, whatever its rate, among the calculated solids and this network's gases, by rev-vdW-DF2's free energy at 300 °C.", "Mo(PF3)6": {"reaction": "9/4 MoSi2(s) + Mo(PF3)6(g) → 11/4 MoP2(s) + 1/2 MoP(s) + 9/2 SiF4(g)", "electronic energy, and free energy at 200, 300 and 400 °C with each gas at 1 bar, in eV": {"rev-vdW-DF2": [-14.17, -16.69, -17.16, -17.63], "r²SCAN+rVV10": [-14.27, -16.79, -17.26, -17.73], "optB88-vdW": [-14.75, -17.27, -17.74, -18.21], "RPBE": [-13.53, -16.05, -16.52, -16.99]}, "agreement": "The functionals agree on the sign at 300 °C, where they differ by up to 1.22 eV, or 7% of its mean size."}, "SiH4": {"reaction": "SiH4(g) → Si(s) + 2 H2(g)", "electronic energy, and free energy at 200, 300 and 400 °C with each gas at 1 bar, in eV": {"rev-vdW-DF2": [-0.24, -0.74, -0.84, -0.94], "r²SCAN+rVV10": [-0.18, -0.69, -0.78, -0.88], "optB88-vdW": [-0.2, -0.7, -0.8, -0.9], "RPBE": [0.0, -0.51, -0.6, -0.7]}, "agreement": "The functionals agree on the sign at 300 °C, where they differ by up to 0.24 eV, or 32% of its mean size."}, "H2": "none"}, "decomposition_in_the_gas": {"method": "Single points in Gaussian bases in our DFT code, on PBE0-D3(BJ) structures, for the single steps that a search with the learned potential OrbMol-v2 found likeliest. Saddles have transition-state theory's rates, and bonds that break without one a ceiling, from rejoining at every collision. The rates are for 10 Pa of the vapour in 100 Pa of N2, and are forward ones alone, so less is lost where the products rejoin. Surfaces, chains and routes of several steps aren't counted, and can be far faster. Against 5 measured rates of silanes' and aluminium alkyls' eliminations at high pressure, the rates were off by a mean factor of 18.1 in ωB97M-V, 19.8 in PBE0-D3(BJ) and 86.0 in r²SCAN-D4. As free-energy barriers, in ωB97M-V, 8 differences between them of over 0.2 eV (0.68 on average) were 29% off, and 100% had the right sign. So ωB97M-V missed our pass mark (tenfold, with differences under 50% off and 85% right in sign). No transition metal's rate was checked, nor the slowing at low pressure. These rates aren't in the simulation.", "Mo(PF3)6": {"fastest_at_400_°C": "Mo(PF3)6 → Mo(PF3)5 + PF3", "log10 of a ceiling on the calculated channels' forward rate per second at 200, 300 and 400 °C": {"ωB97M-V": [0.9, 4.5, 6.5], "PBE0-D3(BJ)": [0.1, 3.7, 6.2], "r²SCAN-D4": [0.7, 4.3, 6.5], "ωB97M(2)": [-0.1, 3.6, 6.1]}}, "SiH4": {"fastest_at_400_°C": "SiH4 → SiH2 + H2", "doubts": ["This molecule is one of the check's. At 837 °C and high pressure, ωB97M-V's rate for single molecules is 7.4 times too slow."], "log10 of the calculated channels' forward rate per second at 200, 300 and 400 °C": {"ωB97M-V": [-13.9, -9.4, -6.3], "PBE0-D3(BJ)": [-14.8, -10.2, -6.9], "r²SCAN-D4": [-15.2, -10.5, -7.2], "ωB97M(2)": [-14.9, -10.2, -7.0], "CCSD(T)": [-14.4, -9.8, -6.7]}}, "H2": {"fastest_at_400_°C": "H2 → 2 H", "log10 of a ceiling on the calculated channels' forward rate per second at 200, 300 and 400 °C": {"ωB97M-V": [-39.8, -31.6, -25.8], "PBE0-D3(BJ)": [-38.0, -30.1, -24.5], "r²SCAN-D4": [-39.4, -31.3, -25.6], "ωB97M(2)": [-39.8, -31.6, -25.8], "CCSD(T)": [-40.2, -31.9, -26.1]}}}}, "simulated_growth": {"about": "Simulated every 25 °C. Growth is the metal's atoms a nm² in the last cycle, and counts from 0.15. It's unlimited, as in chemical vapour deposition, if it's over 30 or if a dose of the precursor by itself still deposits over a quarter as much after 200 to 1,900 s of it, on the shared steps, which lack any traps or routes that this cycle's add. That deposit may then still be changing, by tenfold or more. What one reactant deposits otherwise is named at about that share, and etching is a net loss of the metal. Such rates assume an endless supply of gas. Self-limited growth needn't be saturated, since the cycle may clear the residues that stop a reactant by itself. A window is where growth is self-limited, the metal's share of the deposit is within 9 at.% of the film's, the precursor doesn't go on depositing with its residues, and no foreign solid is named. One is named only if it's favoured at the end of every dose (in unlimited growth, of the precursor's), among the elements and the incomplete set of compounds, nearly all binary, that were calculated. The face also has to hold over one atom a nm² of each of its foreign elements, even if only in whole ligands, so a solid may be favoured within a window too. Of several, the one that gains most for each of its atoms is named, though another may be more stable. All four functionals put every checked deposition from a halide, a carbonyl or RuO4 too far uphill, by about half of its enthalpy's mean size, so a lack of growth, or etching, may be false even where they agree.", "doubt": "Near or below the simulated amounts of Si*, DFT's layers rebuild the face or react, so their saturation is unsure, and a real face may go on reacting.", "rev-vdW-DF2": {"outcomes": {"50 to 650 °C": "no growth of MoSi2"}, "°C": [100, 150, 200, 250, 300, 350, 400], "Mo in a cycle": [0, 0, 0, 0, 0, 0, 0], "Si in a cycle": [0, 0, 0, 0, 0, 0, 0], "Mo from the precursor alone": [0, 0, 0, 0, 0, 0, 0], "at_400_°C_where_the_cycles_give_no_growth": {"left_on_each_nm2": {"Si*": 17, "H*": 0.097}, "most_limiting_step": "Mo(PF3)6* → Mo(PF3)5* + PF3*, in the dose and purge of Mo(PF3)6. Its barrier on the bare face is 1.35 eV. Made ten times faster both ways, it raises the growth a few cycles later from 7.5e-07 to 7.5e-06, the most of 18 tried that pile up no residue. Over the last 20 of 200 more cycles the mean growth is 7.5e-06 with that haste, and 7.5e-07 without."}}, "r²SCAN+rVV10": {"outcomes": {"50 to 650 °C": "no growth of MoSi2"}, "°C": [100, 150, 200, 250, 300, 350, 400], "Mo in a cycle": [0, 0, 0, 0, 0, 0, 0], "Si in a cycle": [0, 0, 0, 0, 0, 0, 0], "Mo from the precursor alone": [0, 0, 0, 0, 0, 0, 0], "at_400_°C_where_the_cycles_give_no_growth": {"left_on_each_nm2": {"Si*": 17, "H*": 0.65}, "most_limiting_step": "Mo(PF3)6* → Mo(PF3)5* + PF3*, in the dose and purge of Mo(PF3)6. Its barrier on the bare face is 1.48 eV. Made ten times faster both ways, it raises the growth a few cycles later from 7.1e-07 to 7.1e-06, the most of 18 tried that pile up no residue. Over the last 20 of 200 more cycles the mean growth is 7.1e-06 with that haste, and 7.1e-07 without."}}, "optB88-vdW": {"outcomes": {"50 to 650 °C": "no growth of MoSi2"}, "°C": [100, 150, 200, 250, 300, 350, 400], "Mo in a cycle": [0, 0, 0, 0, 0, 0, 0], "Si in a cycle": [0, 0, 0, 0, 0, 0, 0], "Mo from the precursor alone": [0, 0, 0, 0, 0, 0, 0], "at_400_°C_where_the_cycles_give_no_growth": {"left_on_each_nm2": {"Si*": 17, "H*": 0.28}, "most_limiting_step": "Mo(PF3)6* → Mo(PF3)5* + PF3*, in the dose and purge of Mo(PF3)6. Its barrier on the bare face is 1.25 eV. Made ten times faster both ways, it raises the growth a few cycles later from 0.00018 to 0.0018, the most of 19 tried that pile up no residue. Over the last 20 of 200 more cycles the mean growth is 0.0016 with that haste, and 0.00018 without."}}, "RPBE": {"outcomes": {"50 to 650 °C": "no growth of MoSi2"}, "°C": [100, 150, 200, 250, 300, 350, 400], "Mo in a cycle": [0, 0, 0, 0, 0, 0, 0], "Si in a cycle": [0, 0, 0, 0, 0, 0, 0], "Mo from the precursor alone": [0, 0, 0, 0, 0, 0, 0], "at_400_°C_where_the_cycles_give_no_growth": {"left_on_each_nm2": {"Si*": 6.4, "H*": 0.22}}}, "rev-vdW-DF2, if every adsorbate crowds every other": {"50 to 650 °C": "no growth of MoSi2"}}, "one_simulated_cycle": {"about": "Cycle 100 of rev-vdW-DF2's simulation at 400 °C, on each nm². Only the largest amounts are given.", "doses": [{"dose": "Mo(PF3)6", "gases_given_off_less_taken_up": {"H2(g)": 0.027}, "left_after_its_purge": {"Si*": 17}, "change_in_solids": {}}, {"dose": "SiH4", "gases_given_off_less_taken_up": {"H2(g)": 0.012}, "left_after_its_purge": {"Si*": 17}, "change_in_solids": {}}, {"dose": "H2", "gases_given_off_less_taken_up": {"H2(g)": -0.039}, "left_after_its_purge": {"Si*": 17, "H*": 0.097}, "change_in_solids": {}}]}, "simulated_window_up_to_400_°C": {"rev-vdW-DF2": "none", "r²SCAN+rVV10": "none", "optB88-vdW": "none", "RPBE": "none", "agreement": "No functional has one.", "rev-vdW-DF2, if every adsorbate crowds every other": "none"}}